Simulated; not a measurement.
{"formula": "AgIn3P2Se2", "space_group": "P-4m2", "property": "point defect", "of": {"defect": "Ag on In's site", "site": ["In", "1d", 0, 0, 0.5]}, "method": {"name": "r²SCAN+rVV10 supercell at one k-point, searched from several starting structures in PBEsol, corrected for its size, and set against HSE06's band edges", "program": "VASP 6.6.1, with our DFT code for the band edges and the permittivity, and pydefect 0.10.1 for the correction"}, "notes": ["Charges from 0 to −4 were calculated, in a supercell of 64 atoms whose images lie 11.8 Å apart. There, at one mean-value k-point, away from Γ, VASP relaxed 15 defect structures with PBEsol, and then, with r²SCAN+rVV10, the best at each charge that the defect held. A relaxation stops, often at its first step in the second functional, once it is predicted to gain under 4 meV more in the first or 8 meV in the second, and that gain is counted. One that runs out of steps may have up to 50 meV left. The size correction (after Kumagai and Oba) uses a static permittivity of 10.3 to 11.2 by axis, from our DFT code's perturbation theory with r²SCAN. That functional gives this crystal a direct gap of only 0.47 eV, so the permittivity is a rough one, from a coarse k-mesh that avoids the points of high symmetry. Of two sites it is on the one that is lowest at a charge of −2, by 0.34 eV in PBEsol. Its other charges were started only there, and on another site its levels may differ.", "Where Ag has a partly filled d or f shell, its levels are less sure, since r²SCAN misplaces such a shell.", "Only the nearest neighbours are listed, so longer bonds may be left out.", "The remaining notes are on the crystal's structure and ground state.", "r²SCAN+rVV10 puts Cu's and Ag's filled d levels too high, so such a compound's gap is typically 0.6 to 1.1 eV too narrow, and can close."], "caution": "Some of these results are doubtful; see the notes after them.", "structure": {"cell": {"a": 4.175, "c": 12.172}, "sites": [["Ag", "1a", 0, 0, 0], ["In", "1d", 0, 0, 0.5], ["In", "2f", 0.5, 0.5, 0.2597], ["P", "2g", 0, 0.5, 0.3795], ["Se", "2g", 0, 0.5, 0.8686]], "relaxed_in": "r²SCAN+rVV10", "starting_structure": "a calculated one, made by putting other elements into a structure from the Materials Project or the Crystallography Open Database and relaxing it with the learned potential PET-OMat"}, "values": {"host_band_gap_eV": 0.94, "stable_charges": [-1, -2], "further_charges_may_be_stable": true, "transition_levels": [{"charges": "-1/-2", "above_valence_band_eV": null, "below_conduction_band_eV": null}], "formation_energy_with_fermi_level_at_valence_band_top_eV": {"-1": null, "-2": 2.66}, "formation_energy_with_fermi_level_in_mid_gap_eV": 1.72, "growth_for_these_energies": {"favours_the_defect": "most", "chemical_potentials_from_elements_at_0_K_eV": {"Ag": 0.0, "In": -0.64}, "in_equilibrium_with": ["the phases into which the crystal would decompose, in its place", "elemental Ag", "solid AgP₂ from the Materials Project", "solid InP from the Materials Project"]}}, "ground_state": {"method": "r²SCAN+rVV10", "program": "our DFT code", "energy_above_hull_meV_per_atom": 12, "magnetic_order": "none"}, "notes_on_the_results": {"notes": ["Aligned by the mean electrostatic potential, HSE06's valence-band top lies 0.33 eV below r²SCAN+rVV10's, and its conduction-band bottom 0.18 eV above r²SCAN+rVV10's, whose gap is 0.42 eV with the supercell's settings. Unless it is said below, a deep level stays put while those edges move, so its depth changes by that edge's shift.", "The level (−1/−2) isn't settled: at a charge of −1, no state was found that holds its hole, but with a calculated band mass of 0.57 free-electron masses that would be bound too tightly for a hydrogen-like model. It isn't known whether the defect can turn positive.", "At a charge of −2, it has 4 P at 2.47 Å, where In had 4 P at 2.55 Å.", "These energies put the crystal 12 meV per atom above its competing phases of other formulas, which is within the functional's error, so it is taken as level with them, which narrows the chemical potentials' range or fixes them.", "These further numbers aren't settled. With a calculated band mass of 0.57 free-electron masses, a hydrogen-like model would bind the hole at a charge of −1 by roughly 0.26 eV, though it doesn't hold for so tight an orbit.", "Whether a charge more positive than −1 is stable isn't known, since that turns on an energy that this method can't give.", "These numbers aren't settled, and are only for information. With the Fermi level at the valence-band top, the formation energy came out at 2.34 eV or less at a charge of 0 and 2.41 eV or less at −1. A bound isn't a run's energy, but that of the next charge with a weakly bound carrier added."], "on_the_method": {"known_error": "This sort of defect wasn't checked systematically, but donors' levels deeper than 0.1 eV were 0.4 eV from measured ones on average, and anion vacancies' 0.6 eV; formation energies were 0.5 eV off for Schottky and Frenkel pairs, nearly all in halides, and a like calculation of neutral oxygen vacancies was 0.8 eV off."}}, "run_times": {"this_property": ["Our DFT code, r²SCAN single point, 2 runs (8 atoms): 8 s (50 k-points) and 14 s (243 k-points) on 4 vCPUs (AMD EPYC).", "Our DFT code, r²SCAN single point with band energies, 2 runs (8 atoms, 128 k-points): 12 s (bands at 3 k-points) and 20 s (bands at 78 k-points) on 4 vCPUs (AMD EPYC).", "Our DFT code, HSE06 single point, 2 runs (8 atoms, 147 k-points): 49 to 68 s each on 16 vCPUs (AMD EPYC).", "Our DFT code, r²SCAN single point with band energies (8 atoms, 147 k-points, bands at 4 k-points): 12 s on 4 vCPUs (AMD EPYC).", "Our DFT code, r²SCAN DFPT permittivity and Born charges with their ground state (8 atoms, 36 k-points): 3.8 min on 4 vCPUs (AMD EPYC).", "Our DFT code, r²SCAN DFPT Γ-point phonons with their ground state (8 atoms, 36 k-points): 12 min on 4 vCPUs (AMD EPYC).", "pydefect, finite-size charge corrections, 13 runs: 2 to 3 s each on 4 vCPUs (AMD EPYC), summing to 32 s.", "Its runs, timed or not, include those on the perfect crystal, and any on an element, but not those behind its hull of competing phases."]}}